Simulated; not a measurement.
{"formula": "Ti6AuZn5", "space_group": "Cmmm", "property": "orbital make-up of the electronic states", "method": {"name": "r²SCAN, with Löwdin's projections of the states", "program": "our DFT code", "known_error": "In our tests on 61 crystals, our DFT code and VASP agreed within 0.05 eV on a centre and 1 point on a share nine times in ten, but another choice of orbitals often changes a share by 10 to 60% of itself, and typically moves a centre by 0.1 eV, or by 0.3 for an early metal's d and 0.7 for a metal's p."}, "notes": ["Our DFT code projects the states on free atoms' orbitals, made orthogonal by Löwdin's method, and our own script averages over energy, so counts and shares are approximate.", "A shell's centre is the mean energy of the middle 80% of its filled states, over all its element's atoms, and its marks are the means around their 10% and 90% points. Its count includes its share of the bonds, so a formally empty shell has one too.", "In our tests against measurement (in arXiv:1505.05245 and arXiv:2007.11150), r²SCAN put the d states of Zn and Cd 1.6 to 3.2 eV too high.", "Energies are from the Fermi level, and states are counted down to −12 eV, or −17 for Ti 3d and Zn 3d. A shell may have gaps between its marks, so its centre is a mean and needn't be a level. Weight in a distant band can pull a mark far out, and the centre too.", "Densities of states are of both spins, and are converged to about 5%, except beside narrow peaks and in dips. Those at the Fermi level are averaged over about 0.1 eV, so beside a steep edge they take in its tail.", "The rest of the states lies in shells that aren't named, such as most elements' outer s, or in no orbital, as between the atoms. Most metals' empty p shells aren't projected on, so their neighbours' counts and shares take in part of that weight.", "These states are calculated without spin–orbit coupling, which would split Au 5d.", "The remaining notes are on the crystal's structure and ground state.", "r²SCAN can give a metal moments that are too large, or that the real one lacks, and can choose the wrong order."], "caution": "The crystal's structure or ground state is in some doubt; see the notes after the results.", "structure": {"cell": {"a": 3.979, "b": 11.967, "c": 7.869}, "sites": [["Ti", "4k", 0, 0, 0.2541], ["Ti", "8n", 0, 0.3324, 0.2534], ["Au", "2b", 0.5, 0, 0], ["Zn", "2c", 0.5, 0, 0.5], ["Zn", "4i", 0, 0.1662, 0], ["Zn", "4j", 0, 0.1666, 0.5]], "relaxed_in": "r²SCAN", "starting_structure": "a calculated one from the Alexandria database"}, "values": {"filled_shells": {"Ti 3d": {"electrons_per_atom": 3.1, "centre_eV": -1.47, "lower_mark_eV": -4.5, "upper_mark_eV": -0.3}, "Au 5d": {"electrons_per_atom": 9.5, "centre_eV": -5.37, "lower_mark_eV": -6.3, "upper_mark_eV": -4.1}, "Zn 3d": {"electrons_per_atom": 9.9, "centre_eV": -7.24, "lower_mark_eV": -7.5, "upper_mark_eV": -6.9}}, "states_at_the_fermi_level_per_eV_per_atom": 0.49, "mean_states_per_eV_per_atom_in_ranges_from_the_fermi_level": {"−1.5 to 0 eV": 0.84, "−0.3 to 0 eV": 0.56, "0 to 0.3 eV": 0.5, "0 to 1.5 eV": 0.71}, "shares_at_the_fermi_level_percent": {"Ti 3d": 79, "Au 5d": 2, "Zn 3d": 1, "the rest": 18}, "states_at_the_fermi_level_per_eV_per_atom_of_its_element": {"Ti 3d": 0.78, "Au 5d": 0.11, "Zn 3d": 0.014}}, "ground_state": {"method": "r²SCAN", "program": "our DFT code", "energy_above_hull_meV_per_atom": 18, "magnetic_order": "antiferromagnetic"}, "notes_on_the_results": {"notes": ["Within 1.5 eV of the Fermi level the density of states, per eV and atom and averaged over about 0.1 eV, is highest (1.10) at −0.90 eV. It stays above half of that from −2.03 to −0.12 eV, which reaches beyond those 1.5 eV. Within 1.5 eV of the Fermi level it is lowest (0.49) at the Fermi level.", "The remaining notes are on the crystal's structure and ground state.", "The crystal's relaxation moved far from the starting structure."]}, "run_times": {"this_property": ["Our DFT code, r²SCAN single point with density of states (24 atoms, 300 k-points, 1,445-point k-mesh for the density of states, spin-polarised): 5.6 min on 16 vCPUs (AMD EPYC)."]}}